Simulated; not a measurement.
{"formula": "LaYZn2As2O2", "space_group": "P4mm", "property": "point defect", "of": {"defect": "Zr on Y's site"}, "method": {"name": "HSE06 supercell at one k-point, with the atoms held where r²SCAN left them after a search in PBEsol, and corrected for its size", "program": "VASP 6.6.1, with our DFT code for the band gap and the permittivities, and pydefect 0.10.1 for the correction"}, "notes": ["Charges from +1 to −1 were calculated, in a supercell of 64 atoms whose images lie 11.4 Å apart. There, at one mean-value k-point, away from Γ, VASP relaxed seven defect structures with PBEsol, and then, with r²SCAN, the best at each charge that the defect held. A relaxation stops, often at its first step in the second functional, once it is predicted to gain under 4 meV more in the first or 8 meV in the second, and that gain is counted. One that runs out of steps may have up to 50 meV left. The size correction (after Kumagai and Oba) uses a static permittivity of 19 to 28 by axis.", "Only the nearest neighbours are listed, so longer bonds may be left out.", "The remaining notes are on the crystal's structure and ground state.", "The gap in r²SCAN is typically 20 to 30% too narrow, by our tests."], "caution": "Some of these results are doubtful; see the notes after them.", "values": {"host_band_gap_eV": 1.57, "stable_charges": [1, 0], "transition_levels": [{"charges": "+1/0", "above_valence_band_eV": 1.27, "below_conduction_band_eV": 0.31}]}, "structure": {"cell": {"a": 4.014, "c": 9.005}, "sites": [["La", "1a", 0, 0, 0], ["Y", "1b", 0.5, 0.5, 0.2555], ["Zn", "2c", 0.5, 0, 0.6294], ["As", "1a", 0, 0, 0.456], ["As", "1b", 0.5, 0.5, 0.8042], ["O", "2c", 0.5, 0, 0.1415]], "relaxed_in": "r²SCAN", "starting_structure": "a calculated one from the Open Quantum Materials Database"}, "ground_state": {"method": "r²SCAN", "program": "our DFT code", "energy_above_hull_meV_per_atom": 10, "magnetic_order": "none"}, "notes_on_the_results": {"notes": ["VASP then ran HSE06 on three of the defect's structures and on the perfect cell, with the atoms held. Those are the states that were stable in r²SCAN or might become so, with any other spin that lay lowest in PBEsol but that neither of the two could hold, and the hybrid hasn't tested any other charge. The valence-band top is the perfect cell's highest level, moved by r²SCAN's step from its k-point to the true top, and the gap of 1.6 eV is HSE06's by our DFT code.", "As the Fermi level rises through the gap, the defect's charge goes from +1 to 0. (+1/0) lies 1.27 eV above the valence-band top and 0.31 eV below the conduction-band bottom. No negative state was found to be stable in the gap.", "Counting from the valence-band top, the study from r²SCAN's energies, in the same gap, has (+1/0) at 1.24 eV.", "At a charge of +1, it has 4 O at 2.08 Å, where Y had 4 O at 2.25 Å. At a charge of 0, with one unpaired electron and 78% of the atoms' spin on one Zr, it has 4 O at 2.11 Å, where Y had 4 O at 2.25 Å.", "Where Zr has a partly filled d or f shell, its levels are less sure, since its structures and spins come from semilocal functionals, and a hybrid too can misplace such a shell. At a charge of −1 the extra electrons spread widely from each of the search's usual starting structures that settled in PBEsol, whose conduction band lies too low. So two distorted starting structures were relaxed again at a k-point where that band lies 0.29 eV higher. None gave a settled structure with those electrons localised in the gap. A DX centre isn't ruled out."], "on_the_method": {"known_error": "Twenty donors' levels were 0.13 eV from measured ones on average, but the eight deeper than 0.1 eV were 0.3 off and the worst 1.2."}}, "run_times": {"this_property": ["Our DFT code, r²SCAN single point (8 atoms, 64 k-points): 22 s on 4 vCPUs (Intel Xeon).", "Our DFT code, HSE06 single point with band energies (8 atoms, 147 k-points, bands at 1 k-point): 1.8 min on 16 vCPUs (Intel Xeon).", "Our DFT code, r²SCAN single point with band energies (8 atoms, 128 k-points, bands at 4 k-points): 14 s on 4 vCPUs (Intel Xeon).", "Our DFT code, r²SCAN DFPT Γ-point phonons, permittivity and Born charges with their ground state (8 atoms, 144 k-points, 486-point k-mesh for the density and further k-points of its own for the field's response): 90 s on 16 vCPUs (Intel Xeon).", "pydefect, finite-size charge corrections, 11 runs: 1 to 4 s each on 4 vCPUs, summing to 28 s.", "Its runs, timed or not, include those on the perfect crystal, and the semilocal search for the defect's structures."]}}